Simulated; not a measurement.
{"step": "RhCl(CO)2* → RhCl(CO)* + CO*", "covered_by": "B*, 24 in the cell, or 23.8 a nm²", "face": "Rh(111)", "about": "Part of a network of reactions for the thermal atomic layer deposition of Rh on itself. The slab was cut from the crystal at rev-vdW-DF2's lattice (a = 3.811 Å), and is 6.6 Å thick, with its lowest 50% of atoms held. In rev-vdW-DF2's tests of this slab with Cl, CO and an adatom, a finer k-mesh than the energies' moved an energy of adsorption by up to 0.01 eV (0.6%), a wider cell (where the site was the same) by 0.04 eV (2.1%), and more held layers by 0.06 eV (3.0%), where the percentages are of those energies' mean size. The clean slab has no moment in rev-vdW-DF2, but r²SCAN+rVV10 has a magnetic state that is 3 meV an atom lower, which isn't used.", "method": "Plane-wave PAW DFT in our DFT code. rev-vdW-DF2 made the structures and vibrations, from starts that learned potentials proposed, and r²SCAN+rVV10, optB88-vdW and RPBE are single points on those structures. optB88-vdW is close kin to rev-vdW-DF2, so their agreement shows little. RPBE has no dispersion, so it binds large fragments too weakly, to the slab and to each other. A star marks what is adsorbed. Energies are electronic, with no zero-point energy unless they say so. PET-MAD ran with D3 dispersion. The slab is Rh64, with its lowest 32 atoms held, in a cell of 1.01 nm² by 25 Å, with a dipole correction. Its k-mesh is 2×2 shifted for structures and 3×3 shifted for energies, which are extrapolated from a Gaussian smearing of 0.2 eV. Each energy had a search for lower electronic states. rev-vdW-DF2's also tested for a magnet, and the other methods have spin only where it found one. In a bond or a structure the slab's atoms are marked (s) and the layer's (l), and z is from the slab's highest atom under the layer alone. Atoms count as bonded within 1.22 times the sum of their covalent radii plus 0.1 Å, and hollows of different stacking aren't told apart. Wavenumbers are with the slab held still, so by the reduced mass the stretch of a bond to one of its atoms is too low, by up to about half where that atom is much the lighter. The layer is held still too, so the stretch of a heavy atom's bond to one of its light atoms can be several times too low. The layer serves as the surface. Its atoms stay near their places in the lowest arrangement found in which all touch the slab, and none of the slab's moves by over about 1.8 Å. Each energy is taken against that layer alone. Whatever the equation names is added to the whole layer. Whether such a layer would form, or last at a process's temperature, isn't tested here. Each reactant and product is at its lowest found, in a cell of its own with the whole layer.", "the_layer_alone_in_rev-vdW-DF2": {"copies_by_their_bonds": {"B to 3 Rh": 8, "B to 6 Rh": 6, "B to 4 Rh": 4, "B to 2 Rh": 3, "B to 5 Rh": 2, "B to 1 Rh": 1}, "contacts_of_bonding_length_between_copies": {"B–B": 23}, "copies_under_a_slab_atom": 8, "it_rebuilds_the_face": "It moves atoms of the slab by up to about 1.7 Å."}, "search": "The learned potential PET-MAD began 18 scans and 40 guesses with the bonds half made, and refined the lowest. DFT tried 2 of its lowest paths, and a lower one may exist. Moves between sites are taken to be faster than the step.", "known_errors": ["Against 15 barriers of small molecules on Ru, Rh, Ir and NiAl, derived from measurements (three are those of functionals that match molecular beams, one of them RPBE), the mean absolute error was 0.41 eV (46% of the mean size) in rev-vdW-DF2, 0.50 (55%) in r²SCAN+rVV10, 0.35 (39%) in optB88-vdW and 0.16 (18%) in RPBE. On average rev-vdW-DF2 put the 7 from the gas 0.56 eV (77%) too low, the 5 splittings on the surface 0.29 eV (31%) too low and the 3 recombinations 0.28 eV (22%) too high. In rev-vdW-DF2, 29 differences between them of over 0.2 eV (0.87 on average) were 58% off, and 86% had the right sign. So rev-vdW-DF2 missed our pass mark (0.2 eV and 25%, with differences under 50% off and 85% right in sign). RPBE met it. Trends between faces are barely tested. No measured case had a halogen, a precursor or a large ligand, or was on Mo or a silicide.", "In all 26 whole reactions that were checked against tabulated enthalpies (of metal halides, carbonyls and RuO₄), all four methods put the way from the gaseous precursor to the film too far uphill, by a mean 1.6 to 1.9 eV a molecule (47% to 57% of the mean size). Their spread doesn't show this error, and how it's shared among the steps is unknown.", "That check is of clean faces. Among spectators only two values were checked, water's binding among O on Ru and CO's barrier to burning among O on Rh (with 0.44 of a layer, against the measured 0.5), and the mean absolute error was 0.18 eV (20% of the mean size) in rev-vdW-DF2, 0.33 (37%) in r²SCAN+rVV10, 0.18 (21%) in optB88-vdW and 0.27 (30%) in RPBE. These are too few for a pass.", "A lower arrangement may exist. A fragment that is no step's reactant has seldom had such a start.", "Of 161 random states and tops on covered faces, a search twice as long from another seed found one lower by over 0.1 eV for 29 (18%), by 1.12 eV at most, and only a higher one for 25. It found one for 1 of the 2 that had none.", "In 14 random cases with no spin in the narrower cells, VASP's r²SCAN+rVV10 gave the saddles' heights over their two ends within 0.008 eV of this program's on average (1.0% of their mean size), and 0.04 eV at worst."], "outcome": "The top is a saddle that was converged on DFT's forces, with a negative curvature along its mode. DFT relaxations from its two sides gave the structures before and after it. Those could stop at 0.05 eV/Å, so either may be a shelf and no true minimum.", "top_above_the_reactants_eV": {"covered": {"r²SCAN+rVV10": 0.84, "optB88-vdW": 0.64, "RPBE": 0.45}, "clean": {"rev-vdW-DF2": 0.29, "r²SCAN+rVV10": 0.31, "optB88-vdW": 0.27, "RPBE": 0.26}}, "top_above_the_free_molecule_eV": {"covered": {"r²SCAN+rVV10": -3.51, "optB88-vdW": -3.33, "RPBE": -2.21, "signs": "agree"}, "clean": {"rev-vdW-DF2": -3.29, "r²SCAN+rVV10": -3.82, "optB88-vdW": -3.26, "RPBE": -1.66}}, "rise_of_the_top_from_the_clean_face_eV": {"r²SCAN+rVV10": 0.32, "optB88-vdW": -0.07, "RPBE": -0.54, "signs": "differ"}, "rates": {"about": "By transition-state theory, at kT/h over the highest in free energy of the top and the two sides, with no tunnelling, diffusion or count of equivalent paths. Where two fragments meet, a constant is per site, and is to be multiplied by both coverages. The adsorbate's atoms vibrate harmonically on a rigid slab, with imaginary modes and those under 50 cm⁻¹ raised to that, which understates the entropy of what is loosely bound. They leave out the layer's own vibrations and the entropy of its arrangements. The products apart have no energy here, so no rise to them is counted.", "°C": [200, 300, 400], "forward": {"rev-vdW-DF2_zero_point_change_to_the_top_eV": 0.01, "rev-vdW-DF2_prefactor_over_the_top_at_300_°C_per_s": "4.2e+12", "log10_rate_constant_per_s": {"rev-vdW-DF2": [3.9, 5.4, 6.5], "r²SCAN+rVV10": [3.6, 5.2, 6.3], "optB88-vdW": [5.7, 6.9, 7.8], "RPBE": [7.8, 8.6, 9.2], "range": [4.2, 3.4, 2.9], "range_without_RPBE": [2.1, 1.7, 1.5]}}, "from_the_gas": {"about": "Of an ideal gas that is trapped at every collision, and then either leaves or takes this step, on 15 sites a nm².", "collisions_per_site_and_s_at_10_Pa": [5800.0, 5300.0, 4900.0], "log10_chance_per_collision": {"rev-vdW-DF2": [0.0, 0.0, 0.0], "r²SCAN+rVV10": [0.0, 0.0, 0.0], "optB88-vdW": [0.0, 0.0, 0.0], "RPBE": [0.0, 0.0, 0.0], "range": [0.0, 0.0, 0.0], "range_without_RPBE": [0.0, 0.0, 0.0]}}}, "in_rev-vdW-DF2": {"apart": {"RhCl(CO)2*": "Rh to 3 B and 3 Rh; C to 1 Rh (×2); Cl to 1 B"}, "along_the_path": {"before": {"eV_against_the_top_on_the_structures_mesh": -0.42, "parting_Rh1–C4_Å": 1.97, "bonded": "Rh to 1 B and 2 Rh; C to 1 Rh; Cl to 1 B"}, "top": {"eV_against_the_top_on_the_structures_mesh": 0.0, "parting_Rh1–C4_Å": 2.66, "bonded": "Rh to 2 B and 2 Rh; C to 1 Rh; Cl to 1 B"}, "after": {"eV_against_the_top_on_the_structures_mesh": -0.4, "parting_Rh1–C4_Å": 3.39, "bonded": "Rh to 2 B and 2 Rh; C to 2 Rh; Cl to 1 B"}}, "at_the_top": {"bonds_to_the_slab_Å": {"Rh1–B(l)": [2.04, 2.59], "Rh1–Rh(s)": [2.71, 2.74], "C4–Rh(s)": [1.87], "Cl6–B(l)": [1.85]}, "own_bonds_Å": {"Rh1–C2": 1.86, "C2–O3": 1.15, "C4–O5": 1.16, "Rh1–Cl6": 2.55}, "bader_charge_e": -0.59, "bader_charges_e": {"Rh1": 0.21, "C2": 0.98, "O3": -1.09, "C4": 0.96, "O5": -1.11, "Cl6": -0.55}, "work_function_eV": {"the_layer_alone": 5.28, "with_it": 5.27}, "wavenumbers_cm-1": "90i 32 71 85 100 120 132 168 184 296 327 372 402 443 458 495 1937 2003", "structure_Å": "Rh1 0.00 0.00 2.03; C2 1.32 -0.32 3.29; O3 2.21 -0.35 4.03; C4 1.38 -2.15 1.29; O5 2.13 -2.70 1.99; Cl6 -0.63 2.13 3.27; Rh(s) 0.08 -1.79 0.00; Rh(s) -1.23 0.99 -0.21; B(l) -0.42 2.49 1.46; B(l) 0.74 1.31 0.65"}}, "doubts": ["Some of these results are doubtful; see the notes after them."], "notes_on_the_results": {"doubts": ["RhCl(CO)2* moves an atom of the slab or the layer by 1.32 Å, so it doesn't simply lie on the face as that was cut.", "In rev-vdW-DF2 1 of 5 starts of RhCl(CO)2* didn't stay as they were. The lowest of those moved an atom of the surface by 1.8 Å, 0.18 eV above the given state.", "On PET-MAD 12 of 112 starts of RhCl(CO)2* broke up, so it may split as it lands. Its state is only the lowest that stayed whole.", "The top moves distant atoms of the slab or the layer by up to 1.01 Å, so its energy may include a change of the face itself."]}, "run_times": ["a search for a fragment's layers with the learned potential PET-MAD (88 atoms): 3,239 s on 16 vCPUs (AMD EPYC).", "anneals by molecular dynamics, and relaxations with a learned potential, and not DFT (88 atoms): 125 s on one shared H100.", "relaxations with a learned potential, and not DFT (88 atoms): 2 s on one shared H100.", "rev-vdW-DF2 relaxation of a slab in our DFT code, 5 runs (88 atoms): 79 to 230 s each on 16 vCPUs (AMD EPYC, Intel Xeon).", "rev-vdW-DF2 single point on a slab in our DFT code, with a search for lower electronic states, 6 runs (88 to 94 atoms): 30 to 481 s each on 16 vCPUs (AMD EPYC, Intel Xeon).", "a search for a fragment's poses with the learned potential PET-MAD (94 atoms): 2,206 s on 16 vCPUs (AMD EPYC).", "a search for a step's saddles with the learned potential PET-MAD (94 atoms): 3,317 s on 16 vCPUs (Intel Xeon).", "rev-vdW-DF2 search for a saddle and its ends in our DFT code, with the learned potential PET-MAD choosing the steps (94 atoms): 713 s on 16 vCPUs (AMD EPYC).", "r²SCAN+rVV10 single point on a slab in our DFT code, with a search for lower electronic states, 3 runs (88 to 94 atoms): 220 to 255 s each on 16 vCPUs (AMD EPYC, Intel Xeon).", "optB88-vdW single point on a slab in our DFT code, with a search for lower electronic states, 3 runs (88 to 94 atoms): 55 to 283 s each on 16 vCPUs (AMD EPYC, Intel Xeon).", "RPBE single point on a slab in our DFT code, with a search for lower electronic states, 3 runs (88 to 94 atoms): 67 to 186 s each on 16 vCPUs (Intel Xeon).", "rev-vdW-DF2 force constants of an adsorbate by finite differences in our DFT code (94 atoms): 1,927 s on 16 vCPUs (Intel Xeon)."]}